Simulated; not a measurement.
{"formula": "C8H6F3IO6S", "space_group": "P-1", "property": "orbital make-up of the electronic states", "method": {"name": "r²SCAN+rVV10, with Löwdin's projections of the states", "program": "our DFT code", "known_error": "In our tests on 61 crystals, our DFT code and VASP agreed within 0.05 eV on a centre and 1 point on a share nine times in ten, but another choice of orbitals often changes a share by 10 to 60% of itself, and typically moves a centre by 0.1 eV, or by 0.3 for an early metal's d and 0.7 for a metal's p."}, "notes": ["Our DFT code projects the states on free atoms' orbitals, made orthogonal by Löwdin's method, and our own script averages over energy, so counts and shares are approximate.", "A shell's centre is the mean energy of the middle 80% of its filled states, over all its element's atoms, and its marks are the means around their 10% and 90% points. Its count includes its share of the bonds, so a formally empty shell has one too.", "What a shell has below the lowest energy that is counted, as in the 2s bands of N, O and F, is left out, so its count can be short.", "Energies are from the valence-band top, and states are counted down to −12 eV. A shell may have gaps between its marks, so its centre is a mean and needn't be a level. Weight in a distant band can pull a mark far out, and the centre too.", "The shares of the highest filled and the lowest empty state are means over any states that are degenerate with them. Those within 0.3 eV can differ, since a flatter band nearby can outweigh that state.", "The rest of the states lies in shells that aren't named, such as most elements' outer s, or in no orbital, as between the atoms.", "These states are calculated without spin–orbit coupling, which would split I 5p.", "The remaining notes are on the crystal's structure and ground state.", "In a crystal of molecules, the gap in r²SCAN+rVV10 was typically 35 to 45% narrower than by G₀W₀ in our tests."], "values": {"filled_shells": {"C 2p": {"electrons_per_atom": 2.5, "centre_eV": -4.66, "lower_mark_eV": -9.5, "upper_mark_eV": -0.7}, "H 1s": {"electrons_per_atom": 0.6, "centre_eV": -5.64, "lower_mark_eV": -9.9, "upper_mark_eV": -2.7}, "O 2p": {"electrons_per_atom": 4.8, "centre_eV": -3.36, "lower_mark_eV": -7.4, "upper_mark_eV": -1.0}, "S 3p": {"electrons_per_atom": 1.4, "centre_eV": -6.06, "lower_mark_eV": -9.4, "upper_mark_eV": -4.1}, "I 5p": {"electrons_per_atom": 3.7, "centre_eV": -3.08, "lower_mark_eV": -6.9, "upper_mark_eV": -0.2}, "F 2p": {"electrons_per_atom": 5.1, "centre_eV": -5.62, "lower_mark_eV": -9.1, "upper_mark_eV": -3.6}}, "shares_within_0.3_eV_of_the_valence_band_top_percent": {"C 2p": 53, "I 5p": 34, "O 2p": 12, "the rest": 1}, "shares_within_0.3_eV_of_the_conduction_band_bottom_percent": {"C 2p": 76, "O 2p": 18, "I 5p": 2, "the rest": 4}, "shares_of_the_highest_filled_state_percent": {"C 2p": 51, "I 5p": 39, "O 2p": 8, "the rest": 1}, "shares_of_the_lowest_empty_state_percent": {"C 2p": 77, "O 2p": 18, "I 5p": 1, "the rest": 4}}, "structure": {"cell": {"a": 5.174, "b": 9.711, "c": 11.957, "alpha": 99.66, "beta": 93.81, "gamma": 89.61}, "sites": [["C", "2i", 0.0011, 0.3569, 0.2354], ["C", "2i", 0.0718, 0.7343, 0.8643], ["C", "2i", 0.1266, 0.6431, 0.6655], ["C", "2i", 0.2746, 0.8275, 0.8667], ["C", "2i", 0.3249, 0.7383, 0.6694], ["C", "2i", 0.3847, 0.3656, 0.8703], ["C", "2i", 0.4024, 0.8303, 0.768], ["C", "2i", 0.3826, 0.0753, 0.2376], ["H", "2i", 0.0289, 0.2675, 0.0595], ["H", "2i", 0.0719, 0.5711, 0.5885], ["H", "2i", 0.1571, 0.4309, 0.2363], ["H", "2i", 0.1474, 0.9372, 0.1543], ["H", "2i", 0.3349, 0.899, 0.9434], ["H", "2i", 0.2119, 0.6435, 0.3768], ["O", "2i", 0.0298, 0.6886, 0.2667], ["O", "2i", 0.1114, 0.1423, 0.8546], ["O", "2i", 0.2783, 0.0774, 0.3293], ["O", "2i", 0.3261, 0.604, 0.4327], ["O", "2i", 0.3051, 0.9944, 0.1445], ["O", "2i", 0.3552, 0.1684, 0.691], ["S", "2i", 0.1838, 0.2327, 0.7754], ["I", "2i", 0.4787, 0.2397, 0.4748], ["F", "2i", 0.2436, 0.432, 0.9526], ["F", "2i", 0.4145, 0.6943, 0.0817], ["F", "2i", 0.4729, 0.4597, 0.8125]], "relaxed_in": "r²SCAN+rVV10", "starting_structure": "a measured one from the Crystallography Open Database"}, "ground_state": {"method": "r²SCAN+rVV10", "program": "our DFT code", "energy_above_hull_meV_per_atom": 298, "magnetic_order": "none"}, "notes_on_the_results": {"notes": ["The remaining notes are on the crystal's structure and ground state.", "Its volume ends 6% smaller than in the measured structure from which it began. The calculation leaves out thermal and zero-point expansion."]}, "run_times": {"this_property": ["Our DFT code, r²SCAN+rVV10 single point with density of states (50 atoms, 45 k-points, 330-point k-mesh for the density of states): 90 s on 16 vCPUs (AMD EPYC)."]}}